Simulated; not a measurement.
{"material": "amorphous SiO₂/largely crystalline HfO₂ with an oxide layer of 50% Ce and 50% Ti", "family": "dipole layers between amorphous silica and largely crystalline hafnia", "design": {"dopant": "Ti", "codopant": "Ce", "share": 50}, "added_cations_1e14_per_cm2": {"Ce": 3.63, "Ti": 3.63}, "method": "Learned potentials made this structure. NEP89 quenched the two films, and PET-MAD relaxed them, and then, with every mass set to 25 u, melted the middle of the stack at 5000 K, held it at 3200 K for 4.5 ps, cooled it to 1400 K in 9 ps and then to 100 K, and relaxed it. r²SCAN at 500 eV (PAW, Γ point, dipole correction) then relaxed it for up to 12 steps, towards 0.12 eV/Å. Atoms tagged 0 stayed where the potentials put them, and those tagged 2 moved as one body. The undoped stacks' and crystalline oxides' values were calculated beforehand in the DFT code, with the same PAW files. A threshold shift is the vacuum step of a blank, which is the same stack with a layer of HfO₂, less this stack's.", "check_against_measurements": "This method missed its check: for six elements, differences between mean shifts were 0.32 V off, where 0.25 was allowed and predicting no change gives 0.44. That supports a large change's direction, and not its size. The other quantities are unchecked. No measured shift was compared for Ce. Measured with Ti alone, in other stacks: about +0.25 V for 1 nm of its oxide (Maeng et al., Applied Physics Letters 96, 082905, 2010).", "limits": "There is no silicon channel, gate metal or fixed charge, and the layer was put at the interface by hand. The potentials have no explicit long-range electrostatics. PET-MAD's energies favour large dipoles more than r²SCAN's do, so it probably exaggerates differences between layers. The slab's free faces can set its gap. The melt's height is fixed by an assumed volume for each oxide, which the added thickness mostly repeats.", "note": "This is one small glass. Its step scatters from glass to glass by 0.6 to 1.2 V, depending on the layer, so only the mean of many is a prediction. A state's shares are as the DFT code divides it among the atoms, and another division would give other shares.", "zero_of_the_shifts": "The blank only adds HfO₂ to HfO₂, which should shift nothing, yet its vacuum step lies 0.26 ± 0.05 V from that of the stack with no layer, for an unknown cause. So the zero of these shifts is unsure by about that much, and those from the blank were mostly more negative than the measured ones.", "threshold_shift_of_all_cells_V": {"mean": -0.348, "standard_error": 0.055, "cells": 124, "mean_from_the_stack_with_no_layer": -0.085}, "r2SCAN": {"vacuum_step_hafnia_less_silica_eV": -0.924, "slab_gap_eV": 1.163, "highest_filled_state_shares": {"O": 0.93, "Si": 0.01, "Hf": 0.01, "Ti": 0.02, "Ce": 0.02}, "lowest_empty_state_shares": {"O": 0.03, "Si": 0.0, "Hf": 0.0, "Ti": 0.0, "Ce": 0.97}, "threshold_shift_V": -0.371, "largest_force_left_eV_per_angstrom": 0.108, "dopants": {"Ce": {"effective_coordination_number": 5.13, "oxygen_bond_angstrom": 2.221, "share_of_its_oxygens_on_Si": 0.36, "share_of_its_oxygens_on_Hf": 0.5}, "Ti": {"effective_coordination_number": 4.61, "oxygen_bond_angstrom": 1.893, "share_of_its_oxygens_on_Si": 0.56, "share_of_its_oxygens_on_Hf": 0.28}}, "Si_O_Si_bridges": 40, "oxygens_on_one_Si": 16, "O_O_bonds": 0}, "structure_from_the_learned_potentials": {"cell_angstrom": [10.5, 10.5, 29.0], "elements": "O O Si O O O O Si O O O Si O O O Si O Si Si O O O O O O O Si O Si Si O O O Si O O Si O Si O Si O O O O Si O O Si O Si O O O O Si O O Si O O Si Si O O Si Si O Si Si O O O O Hf O O O O O O O O O Hf Hf O Hf Hf O O Hf O Hf O O O Hf O Hf Hf O O O O O O Hf Hf O O O Hf Hf O O Hf O Hf O O Hf O O O Hf O O O O Hf Hf O Hf O O O Hf O O O O Hf Hf Ti O Ti Ce Ce O O O O O O O Ti O Ce O O Ti Ce O O O O O", "tags": "100010011000011001001011001001101010111110011001111100111000010011110011221211122212221211122112112121212221221112121211222212211112221121112121111111111111111111111111", "positions_angstrom": [[6.454, 9.517, 9.682], [10.329, 9.98, 5.35], [3.38, 1.358, 6.053], [6.757, 5.049, 8.247], [0.499, 9.479, 10.025], [6.169, 8.656, 5.55], [4.841, 9.188, 7.732], [3.754, 9.406, 11.873], [1.26, 2.482, 18.062], [3.032, 5.545, 5.125], [8.821, 7.913, 5.426], [7.364, 7.682, 6.093], [7.902, 3.769, 6.278], [8.057, 7.593, 10.312], [2.5, 2.519, 9.866], [0.332, 0.782, 6.168], [10.494, 8.426, 7.458], [3.871, 2.214, 9.079], [10.331, 9.633, 8.548], [9.469, 2.91, 8.274], [8.475, 1.273, 10.62], [4.723, 3.605, 8.874], [5.829, 5.33, 10.52], [4.772, 0.92, 9.623], [10.488, 4.592, 6.57], [1.016, 7.548, 5.159], [8.854, 2.592, 9.753], [3.54, 8.05, 5.787], [9.413, 3.357, 6.714], [5.516, 5.722, 12.051], [9.02, 4.012, 12.267], [0.295, 0.471, 7.772], [10.321, 2.824, 10.52], [10.304, 8.426, 5.828], [4.254, 8.744, 15.844], [1.853, 0.997, 5.733], [0.748, 9.82, 11.634], [6.075, 7.258, 12.116], [1.312, 3.56, 10.344], [9.325, 2.617, 16.642], [0.839, 8.146, 14.118], [9.912, 2.078, 5.846], [6.963, 6.157, 5.79], [7.346, 3.254, 9.882], [1.073, 4.641, 9.118], [3.625, 4.202, 5.891], [1.872, 6.428, 7.29], [2.318, 10.138, 11.8], [7.68, 8.591, 9.103], [3.996, 8.956, 10.288], [6.13, 4.239, 9.445], [10.493, 0.626, 12.194], [3.558, 1.579, 7.66], [3.666, 2.724, 5.202], [1.587, 3.96, 11.86], [4.907, 9.793, 9.256], [3.782, 8.313, 13.035], [4.324, 0.111, 5.586], [2.386, 6.914, 5.807], [5.187, 4.408, 6.259], [7.48, 7.823, 7.693], [7.635, 7.683, 11.912], [4.714, 9.126, 6.131], [2.556, 3.998, 7.115], [0.337, 8.563, 12.619], [8.165, 5.064, 13.131], [4.978, 2.394, 15.346], [10.189, 2.432, 14.265], [6.7, 4.818, 6.636], [1.29, 4.928, 7.526], [8.526, 6.605, 12.746], [8.752, 9.744, 8.793], [6.393, 5.784, 23.811], [1.142, 8.538, 22.05], [3.205, 3.287, 18.498], [1.134, 5.81, 21.859], [9.918, 7.233, 20.009], [10.333, 7.627, 15.299], [1.504, 4.449, 15.426], [4.646, 8.54, 22.038], [4.645, 0.565, 21.853], [6.393, 0.534, 23.806], [2.83, 1.875, 19.914], [2.89, 5.785, 23.804], [9.895, 9.658, 22.348], [8.141, 1.821, 23.443], [4.135, 2.877, 16.664], [8.141, 7.07, 23.44], [1.146, 0.772, 19.613], [6.467, 7.334, 20.172], [4.827, 9.829, 18.293], [4.642, 1.822, 23.437], [4.641, 3.288, 22.048], [4.456, 0.568, 19.789], [6.438, 4.768, 20.123], [9.892, 8.222, 23.875], [6.568, 4.844, 12.94], [8.307, 0.745, 19.792], [6.39, 8.225, 23.862], [4.711, 6.127, 19.732], [4.642, 7.075, 23.432], [7.981, 1.819, 13.426], [6.39, 2.975, 23.872], [1.794, 6.766, 14.088], [1.138, 3.286, 22.047], [9.89, 5.781, 23.811], [8.148, 8.535, 22.05], [9.794, 8.695, 18.52], [9.888, 4.404, 22.34], [9.889, 2.973, 23.868], [2.957, 7.201, 19.602], [9.858, 4.675, 20.219], [8.172, 6.078, 19.745], [2.889, 4.406, 22.34], [7.868, 2.414, 18.876], [2.896, 8.224, 23.861], [3.238, 8.429, 17.836], [9.896, 0.532, 23.819], [0.987, 6.175, 16.229], [2.796, 4.656, 20.092], [2.89, 2.974, 23.867], [2.895, 9.657, 22.336], [8.148, 0.559, 21.862], [4.644, 5.81, 21.855], [4.344, 5.882, 14.687], [1.141, 1.821, 23.439], [2.897, 0.533, 23.804], [2.75, 6.94, 16.508], [5.02, 7.378, 18.105], [6.431, 10.185, 20.232], [9.833, 3.464, 18.543], [6.392, 4.406, 22.342], [8.139, 3.281, 22.048], [1.139, 7.072, 23.439], [4.561, 4.832, 18.223], [8.084, 9.998, 18.253], [8.14, 5.809, 21.858], [1.165, 6.193, 19.692], [1.011, 7.738, 18.06], [2.752, 9.877, 20.079], [1.138, 0.563, 21.858], [8.294, 4.842, 18.109], [6.399, 9.657, 22.337], [6.488, 8.678, 18.68], [3.38, 10.33, 15.396], [1.777, 9.336, 14.723], [3.575, 7.397, 14.68], [2.809, 4.394, 13.689], [0.786, 1.285, 16.093], [5.046, 2.31, 19.011], [4.944, 0.783, 15.194], [0.255, 10.47, 17.916], [3.966, 5.41, 12.195], [7.784, 9.221, 12.375], [2.316, 1.441, 14.904], [0.69, 5.103, 18.025], [9.68, 2.243, 12.544], [10.033, 1.947, 19.954], [6.405, 3.68, 17.948], [2.662, 10.4, 17.062], [8.48, 4.663, 14.706], [8.423, 2.899, 15.063], [6.865, 0.562, 11.944], [8.145, 7.508, 18.187], [6.581, 2.786, 15.733], [9.921, 9.879, 20.221], [4.481, 3.076, 13.986], [4.904, 0.008, 12.237]]}, "structure_after_r2SCAN": {"cell_angstrom": [10.5, 10.5, 29.0], "elements": "O O Si O O O O Si O O O Si O O O Si O Si Si O O O O O O O Si O Si Si O O O Si O O Si O Si O Si O O O O Si O O Si O Si O O O O Si O O Si O O Si Si O O Si Si O Si Si O O O O Hf O O O O O O O O O Hf Hf O Hf Hf O O Hf O Hf O O O Hf O Hf Hf O O O O O O Hf Hf O O O Hf Hf O O Hf O Hf O O Hf O O O Hf O O O O Hf Hf O Hf O O O Hf O O O O Hf Hf Ti O Ti Ce Ce O O O O O O O Ti O Ce O O Ti Ce O O O O O", "tags": "100010011000011001001011001001101010111110011001111100111000010011110011221211122212221211122112112121212221221112121211222212211112221121112121111111111111111111111111", "positions_angstrom": [[6.465, 9.532, 9.68], [10.329, 9.98, 5.35], [3.38, 1.358, 6.053], [6.757, 5.049, 8.247], [0.506, 9.488, 9.998], [6.169, 8.656, 5.55], [4.841, 9.188, 7.732], [3.738, 9.306, 11.787], [1.278, 3.076, 18.074], [3.032, 5.545, 5.125], [8.821, 7.913, 5.426], [7.364, 7.682, 6.093], [7.902, 3.769, 6.278], [8.152, 7.642, 10.262], [2.5, 2.531, 9.875], [0.332, 0.782, 6.168], [10.494, 8.426, 7.458], [3.864, 2.216, 9.078], [10.331, 9.633, 8.548], [9.469, 2.91, 8.274], [8.51, 1.327, 10.79], [4.723, 3.605, 8.874], [6.082, 5.128, 10.623], [4.752, 0.918, 9.638], [10.488, 4.592, 6.57], [1.016, 7.548, 5.159], [8.867, 2.551, 9.75], [3.54, 8.05, 5.787], [9.413, 3.357, 6.714], [5.592, 5.726, 12.035], [8.901, 3.945, 12.217], [0.295, 0.471, 7.772], [10.334, 2.813, 10.512], [10.304, 8.426, 5.828], [4.235, 8.929, 15.637], [1.853, 0.997, 5.733], [0.77, 9.826, 11.586], [6.145, 7.265, 11.98], [1.311, 3.58, 10.334], [9.357, 2.987, 16.649], [0.855, 8.128, 13.959], [9.912, 2.078, 5.846], [6.963, 6.157, 5.79], [7.303, 3.038, 9.686], [1.065, 4.651, 9.113], [3.625, 4.202, 5.891], [1.872, 6.428, 7.29], [2.344, 10.109, 11.729], [7.694, 8.63, 9.076], [4.006, 8.918, 10.211], [6.169, 4.156, 9.408], [10.556, 0.631, 12.199], [3.558, 1.579, 7.66], [3.666, 2.724, 5.202], [1.581, 4.05, 11.824], [4.923, 9.805, 9.238], [3.763, 8.114, 12.826], [4.324, 0.111, 5.586], [2.386, 6.914, 5.807], [5.187, 4.408, 6.259], [7.48, 7.823, 7.693], [7.71, 7.684, 11.848], [4.714, 9.126, 6.131], [2.556, 3.998, 7.115], [0.32, 8.53, 12.479], [8.185, 5.084, 13.109], [4.971, 2.563, 15.337], [10.109, 2.444, 14.25], [6.7, 4.818, 6.636], [1.29, 4.928, 7.526], [8.605, 6.586, 12.648], [8.747, 9.804, 8.767], [6.4, 6.376, 23.694], [1.15, 9.13, 21.934], [3.258, 3.801, 18.427], [1.142, 6.402, 21.743], [9.95, 7.802, 19.869], [10.339, 7.714, 15.158], [1.406, 4.394, 15.446], [4.654, 9.132, 21.922], [4.653, 1.156, 21.737], [6.401, 1.126, 23.69], [2.89, 2.405, 19.816], [2.898, 6.377, 23.688], [9.903, 10.25, 22.232], [8.149, 2.412, 23.327], [3.915, 3.11, 16.494], [8.149, 7.661, 23.324], [1.159, 1.328, 19.558], [6.479, 7.901, 20.026], [4.742, 10.27, 18.175], [4.65, 2.414, 23.321], [4.649, 3.88, 21.932], [4.472, 1.062, 19.663], [6.463, 5.326, 19.98], [9.9, 8.814, 23.759], [6.572, 4.973, 13.1], [8.307, 1.272, 19.676], [6.398, 8.817, 23.746], [4.76, 6.642, 19.584], [4.65, 7.666, 23.316], [7.938, 1.751, 13.473], [6.398, 3.567, 23.756], [1.754, 6.705, 13.976], [1.146, 3.877, 21.931], [9.897, 6.372, 23.694], [8.156, 9.126, 21.934], [9.863, 9.277, 18.383], [9.895, 4.996, 22.224], [9.897, 3.565, 23.752], [3.037, 7.74, 19.466], [9.856, 5.251, 20.123], [8.208, 6.661, 19.617], [2.897, 4.998, 22.224], [7.882, 2.989, 18.842], [2.904, 8.816, 23.745], [3.243, 8.792, 17.588], [9.904, 1.124, 23.703], [0.964, 6.244, 16.045], [2.84, 5.216, 19.97], [2.898, 3.566, 23.751], [2.903, 10.249, 22.22], [8.156, 1.151, 21.746], [4.651, 6.401, 21.739], [4.273, 5.955, 14.655], [1.148, 2.413, 23.323], [2.905, 1.125, 23.688], [2.655, 7.129, 16.423], [5.093, 7.818, 17.923], [6.436, 10.72, 20.082], [9.83, 3.98, 18.53], [6.4, 4.998, 22.226], [8.147, 3.873, 21.932], [1.147, 7.663, 23.323], [4.604, 5.297, 18.055], [8.105, 10.561, 18.109], [8.148, 6.401, 21.742], [1.211, 6.794, 19.573], [1.12, 8.36, 18.024], [2.754, 10.456, 20.042], [1.146, 1.154, 21.742], [8.333, 5.385, 17.992], [6.407, 10.249, 22.221], [6.493, 9.204, 18.509], [3.314, 10.539, 15.08], [1.94, 9.23, 14.445], [3.534, 7.515, 14.6], [2.904, 4.445, 13.585], [1.09, 2.08, 16.032], [5.088, 2.802, 18.833], [4.942, 0.956, 15.164], [0.35, 11.068, 17.833], [4.037, 5.423, 12.07], [7.825, 9.21, 12.369], [2.326, 1.588, 14.488], [0.686, 5.627, 17.962], [9.616, 2.182, 12.494], [10.024, 2.486, 19.905], [6.469, 4.213, 17.824], [2.607, 10.677, 16.705], [8.586, 4.734, 14.667], [8.44, 2.986, 15.101], [6.829, 0.531, 12.074], [8.191, 8.067, 18.062], [6.552, 2.972, 15.771], [9.925, 10.433, 20.101], [4.602, 3.191, 13.898], [4.87, -0.118, 12.274]]}, "run_times": ["melt and quench of 2 cells with the learned potential PET-MAD, 64 runs (168 atoms): 2,435 to 5,540 s each on 4 vCPUs (AMD EPYC, Intel Xeon).", "r²SCAN relaxation, 128 runs (168 atoms): 388 to 6,854 s each on 16 vCPUs (AMD EPYC, Intel Xeon).", "HSE06 single point, 3 runs (168 atoms): 588 to 840 s each on 16 vCPUs (AMD EPYC)."]}